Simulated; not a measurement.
{"formula": "Bi2Se3", "space_group": "R-3m", "property": "the elastic constants, and the bulk, shear and Young's moduli", "method": {"name": "small strains, starting from the crystal as relaxed in vdW-DF-cx", "program": "VASP 6.6.1", "run_in": "vdW-DF-cx", "as_run": ["VASP strained the relaxed crystal, in vdW-DF-cx."], "by_quantity": ["bulk modulus: vdW-DF-cx, Hill's mean"], "in_general": "The cell is strained slightly along each independent direction, its atoms are relaxed, and the elastic constants are read from the stresses, in the ground state's own method and magnetic order. The moduli are Hill's means for a dense polycrystal at 0 K. They say how a perfect crystal gives at first, and nothing of when it yields or breaks. Our DFT code, VASP or ABINIT gives the forces and stresses, and our own scripts fit the constants to them. Outside our DFT code they also relax the atoms, and they correct VASP's stress for its cutoff."}, "notes": ["VASP strained the relaxed crystal, in vdW-DF-cx."], "structure": {"cell": {"a": 4.14, "c": 28.578}, "sites": [["Bi", "6c", 0, 0, 0.4006], ["Se", "3a", 0, 0, 0], ["Se", "6c", 0, 0, 0.2107]], "relaxed_in": "vdW-DF-cx", "starting_structure": "a measured one from the Crystallography Open Database"}, "values": {"bulk_modulus_in_GPa": 38, "shear_modulus_in_GPa": 23, "Young's_modulus_in_GPa": 58}, "notes_on_the_results": {"notes": ["Elastic constants in GPa (atoms relaxed under strains of about 1%, x along a and y in the plane of a and b): C₁₁ = 85.6, C₁₂ = 24.0, C₁₃ = 24.3, C₃₃ = 42.5, C₄₄ = 27.1, C₁₄ = −14.1.", "A polycrystal, by Hill's mean: bulk modulus 37.8 GPa, shear modulus 23.2 GPa, Young's modulus 57.7 GPa, Poisson's ratio 0.25."]}, "run_times": {"this_calculation": ["The learned potential PET-OMat, finite-difference Hessian to precondition DFT's relaxation, 5 runs (5 atoms): 9 to 10 s each on 4 vCPUs (Intel Xeon), summing to 46 s.", "VASP, vdW-DF-cx relaxation in a fixed cell for the elastic constants, 5 runs (5 atoms, 16×16×16 k-mesh): from 5.3 min (2 steps) to 41 min (3 steps) on 16 vCPUs, summing to 2.4 h.", "VASP, vdW-DF-cx single point for the elastic constants (5 atoms, 16×16×16 k-mesh): 3.6 min on 16 vCPUs (AMD EPYC).", "Together these used 39 vCPU-hours."]}}